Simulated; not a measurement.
{"formula": "AsCl3", "space_group": "P2_12_12_1", "property": "refractive index and optical absorption", "method": {"name": "r²SCAN+rVV10 by independent particles, moved to HSE06's gap, without excitons, local fields, phonons or spin–orbit coupling", "program": "dft", "known_error": "In our tests on three crystals of molecules or rare-gas atoms the refractive index was 6 to 9% too high, partly because their relaxed cells are denser than the measured ones."}, "notes": ["Local fields, which are strong in a molecule or a molecular ion, would lower the index most along its bonds, and can halve the birefringence.", "The onsets rest on HSE06's gap, which is too narrow in such crystals, and leave out excitons, which lower a real edge and so take back much of that error, or reverse it. In our two tests, that gap lay 0.3 and 0.4 eV above the measured edge of absorption.", "Coordinates of k are in the reciprocal axes of the conventional cell.", "The remaining notes are on the crystal's structure and ground state.", "In a crystal of molecules, the gap in r²SCAN+rVV10 was typically 35 to 45% narrower than by G₀W₀ in our tests."], "values": {"refractive_index_at_long_wavelengths": 1.89, "electronic_permittivity": 3.59, "refractive_index_at_589_nm": 1.94, "refractive_index_at_589_nm_by_polarisation": {"along a": 1.84, "along b": 1.99, "along c": 1.99}, "birefringence_at_long_wavelengths": 0.137, "birefringence_at_589_nm": 0.152, "abbe_number": 27, "onset_of_direct_absorption_at_1_per_μm_eV": 5.26, "onset_above_band_gap_eV": 0.37, "onset_of_direct_absorption_at_10_per_μm_eV": 5.32, "direct_absorption_at_589_nm_per_μm": 0, "efficiency_of_an_ideal_solar_cell_0.5_μm_thick_by_direct_absorption_percent": 0.0}, "structure": {"cell": {"a": 4.123, "b": 9.389, "c": 11.315}, "sites": [["As", "4a", 0.0019, 0.1972, 0.2876], ["Cl", "4a", 0.2286, 0.7973, 0.6206], ["Cl", "4a", 0.2341, 0.6343, 0.8828], ["Cl", "4a", 0.2459, 0.9851, 0.8667]], "relaxed_in": "r²SCAN+rVV10", "starting_structure": "a measured one from the Crystallography Open Database"}, "ground_state": {"method": "r²SCAN+rVV10", "program": "dft", "energy_above_hull_meV_per_atom": 0, "magnetic_order": "none"}, "notes_on_the_results": {"notes": ["Every transition is moved up by 0.81 eV, which makes the least direct gap 5.26 eV, as in HSE06. The band gap in HSE06 is 4.90 eV, and without phonons nothing is absorbed between the two.", "The transition across r²SCAN+rVV10's least direct gap, at a point near k = (0.4, 0.39, 0.06), is weak: its Kane energy 2|p|²/m is 0.10 eV, as a mean over polarisations (0.12 along a, 0.01 along b and 0.18 along c). The first transition at that point whose mean Kane energy is 1 eV or more lies 0.71 eV higher. But absorption is strong just above that gap, so the transition across the least direct gap doesn't describe the edge.", "Up to 12 eV, the mean ε₂, smoothed by 0.1 eV, has peaks of 6.6 at 6.1 eV, 3.8 at 7.4 eV and 5.2 at 9.3 eV.", "The remaining notes are on the crystal's structure and ground state.", "Its volume ends 5% smaller than in the measured structure from which it began. The calculation leaves out thermal and zero-point expansion."]}, "run_times": {"this_property": ["HSE06 single point with band energies (16 atoms, 12 k-points, bands at 8 k-points): 35 s on 16 vCPUs (AMD EPYC).", "r²SCAN+rVV10 single point with independent-particle optics (16 atoms, 40 k-points, 20-point k-mesh for the optics, 151 bands, k·p interpolation between the k-points): 71 s on 4 vCPUs (AMD EPYC).", "r²SCAN+rVV10 single point with independent-particle optics (16 atoms, 40 k-points, 1 k-point for the optics, 39 empty bands): 43 s on 4 vCPUs (AMD EPYC).", "Together these used 17 vCPU-minutes."]}}